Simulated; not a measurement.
{"formula": "CaAg2Sn2", "space_group": "C2/m", "property": "plasma frequency and Fermi velocity", "method": {"name": "r²SCAN", "program": "The DFT code and BoltzTraP2 26.3.1", "known_error": "In our tests on 28 metals, its plasma frequencies missed the measured ones by 13% in the median and were mostly too high, most of all in the magnets Fe and FeSn, at 1.7 and 2.6 times the measured."}, "notes": ["BoltzTraP2 interpolated the bands from 1178 irreducible k-points. The sums over the Fermi surface are at 300 K, without spin–orbit coupling. The plasma frequency is Drude's, unscreened. All electrons are taken to have one mean free path λ, which isn't calculated. Correlations that make electrons heavier are left out.", "The remaining notes are on the crystal's structure and ground state.", "r²SCAN puts grey tin, the reference for Sn, about 0.1 eV per atom too far below white tin, the metal (against the real difference in Mehl et al., arXiv:2010.07168). So a metal's formation energy can be about 0.1 eV too high for each Sn atom, as our fit to measured intermetallics also finds, with a wide scatter. That changes its energy above the hull only where elemental Sn is a competing phase."], "values": {"plasma_frequency_eV": 5.26, "rms_fermi_velocity_1e5_m_per_s": 9.03, "resistivity_times_mean_free_path_1e-16_ohm_m2": 16.7, "lowest_plasma_frequency_eV": 4.93, "highest_plasma_frequency_eV": 5.87, "resistivity_times_mean_free_path_along_best_axis_1e-16_ohm_m2": 13.2, "resistivity_times_mean_free_path_along_worst_axis_1e-16_ohm_m2": 19.2}, "structure": {"cell": {"a": 12.749, "b": 4.525, "c": 4.531, "beta": 110.46}, "sites": [["Ca", "2a", 0, 0, 0], ["Ag", "4i", 0.2503, 0, 0.7569], ["Sn", "4i", 0.3843, 0, 0.3884]], "relaxed_in": "r²SCAN", "starting_structure": "a guess, made by putting other elements into another crystal's structure, and relaxing or resizing it with learned potentials"}, "ground_state": {"method": "r²SCAN", "program": "dft", "energy_above_hull_meV_per_atom": 40, "magnetic_order": "none"}, "notes_on_the_results": {"notes": ["The plasma frequency is 5.87 eV normal to the bc plane, 4.93 along b and 4.93 along c, with a root mean square of 5.26. On their own k-mesh, these sums have 0.32 states per eV and atom at the Fermi level.", "The resistivity times λ is 13.2 × 10⁻¹⁶ Ω m² normal to the bc plane, 19.2 along c and 19.2 along b, with a harmonic mean of 16.7.", "The remaining notes are on the crystal's structure and ground state.", "The crystal's structure is within 0.1 Å of space group I4/mmm."]}, "run_times": {"this_property": ["r²SCAN single point with band energies (5 atoms, 405 k-points, bands at 164 k-points): 29 s on 4 vCPUs (AMD EPYC).", "r²SCAN single point with band energies, 4 runs (5 atoms, 405 k-points): from 11 s (bands at 320 k-points) to 18 s (bands at 1,178 k-points) on 16 vCPUs (Intel Xeon), summing to 54 s.", "BoltzTraP2, band interpolation and Boltzmann transport, 3 runs (5 atoms, 4 bands): from 9 s (164 irreducible k-points) to 11 s (1,178 irreducible k-points) on 4 vCPUs (AMD EPYC), summing to 29 s.", "Together these used 18 vCPU-minutes."]}}